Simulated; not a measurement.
{"formula": "C12H20Ca2CuN6O22", "space_group": "P-1", "property": "effective masses", "method": {"name": "r²SCAN+rVV10 without spin–orbit coupling or phonons, as the bare bands' conductivity masses, averaged over each edge's carriers at 300 K", "program": "The DFT code and BoltzTraP2 26.3.1"}, "notes": ["A carrier's mass is the harmonic mean over directions.", "The distance to the next band is the least at one k-point, among the states within 0.1 eV of the edge.", "A density-of-states mass is that of one band with both spins which would hold as many carriers.", "The moments are held in their order, which a real crystal may have lost at 300 K. Another order, even of nearly the same energy, can halve or double a heavy mass.", "Values are capped at 50 mₑ. A heavier mass is only rough, and the interpolation's noise can make it far too light.", "Coordinates of k are in the reciprocal axes of the conventional cell.", "The remaining notes are on the crystal's structure and ground state.", "r²SCAN binds monovalent Cu in oxides too weakly against divalent Cu and the metal, by about 0.1 eV for each Cu atom in our test against measurement. So it makes Cu₂O unstable against CuO and Cu, though the real one is stable.", "Without a U, the gap in r²SCAN+rVV10 of a compound with moments on an open d shell can be several times too narrow.", "r²SCAN+rVV10 can choose the wrong magnetic order, or give one to a crystal that really has none."], "caution": "Some of these results are doubtful; see the notes after them.", "structure": {"cell": {"a": 7.348, "b": 8.453, "c": 9.927, "alpha": 94.49, "beta": 104.45, "gamma": 96.96}, "sites": [["Ca", "2i", 0.2999, 0.3245, 0.4998], ["Cu", "1a", 0, 0, 0], ["C", "2i", 0.1082, 0.8538, 0.2403], ["C", "2i", 0.1646, 0.7558, 0.1298], ["C", "2i", 0.206, 0.744, 0.9076], ["C", "2i", 0.2328, 0.611, 0.1481], ["C", "2i", 0.2496, 0.5275, 0.2789], ["C", "2i", 0.2771, 0.5992, 0.9278], ["O", "2i", 0.0005, 0.165, 0.4252], ["O", "2i", 0.0227, 0.972, 0.1978], ["O", "2i", 0.1123, 0.4278, 0.2841], ["O", "2i", 0.1489, 0.819, 0.3611], ["O", "2i", 0.2106, 0.5533, 0.6006], ["O", "2i", 0.3015, 0.1982, 0.0686], ["O", "2i", 0.2946, 0.2618, 0.7458], ["O", "2i", 0.3955, 0.0874, 0.6222], ["O", "2i", 0.4068, 0.5513, 0.369], ["O", "2i", 0.4263, 0.0673, 0.8439], ["O", "2i", 0.4655, 0.2006, 0.3489], ["N", "2i", 0.1461, 0.8178, 0.0074], ["N", "2i", 0.2848, 0.5313, 0.0447], ["N", "2i", 0.3717, 0.1386, 0.7395], ["H", "2i", -0.0098, 0.0767, 0.353], ["H", "2i", 0.0688, 0.8663, 0.5064], ["H", "2i", 0.0958, 0.5799, 0.6223], ["H", "2i", 0.1935, 0.797, 0.8107], ["H", "2i", 0.2948, 0.653, 0.6052], ["H", "2i", 0.2958, 0.3113, 0.0529], ["H", "2i", 0.3215, 0.5356, 0.8453], ["H", "2i", 0.3559, 0.1548, -0.0043], ["H", "2i", 0.4134, 0.1937, 0.2466], ["H", "2i", 0.5088, 0.0969, 0.3656]], "relaxed_in": "r²SCAN+rVV10", "starting_structure": "a measured one from the Crystallography Open Database"}, "values": {"electron_mass_mₑ": "over 50", "electron_masses_by_direction_mₑ": {"along [1−10]": "over 50", "at 6° from c": "over 50", "at 18° from [110]": "over 50"}, "electron_density_of_states_mass_mₑ": 13, "effective_density_of_conduction_states_at_300_K_per_cm3": 1.2e+21, "conduction_bottom_at": "zone-boundary point k = (0.5, 0, −0.5)", "distance_to_the_next_conduction_band_of_its_spin_eV": 0.5, "distance_to_the_conduction_bottom_of_the_other_spin_eV": 0.48, "hole_mass_mₑ": 47, "hole_masses_by_direction_mₑ": {"at 20° from b": 20, "at 9° from [10−1]": "over 50", "at 21° from [111]": "over 50"}, "hole_density_of_states_mass_mₑ": 11, "effective_density_of_valence_states_at_300_K_per_cm3": 8.7e+20, "valence_top_at": "zone-boundary point k = (0.5, −0.5, 0)", "distance_to_the_next_valence_band_of_its_spin_eV": 0.52, "distance_to_the_valence_top_of_the_other_spin_eV": 0.05}, "ground_state": {"method": "r²SCAN+rVV10", "program": "dft", "energy_above_hull_meV_per_atom": 253, "magnetic_order": "ferromagnetic", "kind_of_order_is_decided_in_this_method": false}, "notes_on_the_results": {"notes": ["Electrons, whose edge lies at the zone-boundary point k = (0.5, 0, −0.5): 110 mₑ along [1−10], 630 at 6° from c and 16000 at 18° from [110], with a harmonic mean of 270. Their density-of-states mass, that of one band with both spins which would hold as many carriers as all their valleys do, is 13.5 mₑ. At the edge's own wavevector, the next band of its spin lies 0.67 eV higher. Among the states within 0.1 eV of the edge, that vertical distance falls to about 0.50 eV. The other spin's edge lies about 0.48 eV higher.", "Holes, whose edge lies at the zone-boundary point k = (0.5, −0.5, 0): 20.5 mₑ at 20° from b, 100 at 9° from [10−1] and 200 at 21° from [111], with a harmonic mean of 47.3. Their density-of-states mass, that of one band with both spins which would hold as many carriers as all their valleys do, is 10.6 mₑ. At the edge's own wavevector, the next band of its spin lies 0.59 eV lower. Among the states within 0.1 eV of the edge, that vertical distance falls to about 0.52 eV. The other spin's edge lies about 0.05 eV lower.", "HSE06 puts the conduction bottom at Γ, so the electrons' masses may differ from these.", "HSE06 puts the valence top near k = (0.33, 0.33, −0.33), so the holes' masses may differ from these.", "The gap of these bands, 1.88 eV, is well under HSE06's, 3.94, but HSE06 can overstate the gaps of such compounds, so either may be the nearer.", "The remaining notes are on the crystal's structure and ground state.", "Its volume ends 7% smaller than in the measured structure from which it began. The calculation leaves out thermal and zero-point expansion.", "The magnetic order is undecided, since the lowest states are too close to rank with confidence. The spins lie 7.3 Å or more apart and hardly couple, so they would be paramagnetic at all but the lowest temperatures."], "on_the_method": {"known_error": "We have no test on magnets or on bands as narrow as its electrons' and holes', whose masses depend strongly on the functional, and whose real carriers often hop as small polarons."}}, "run_times": {"this_property": ["r²SCAN+rVV10 single point with band energies, 5 runs (63 atoms, 72 k-points, spin-polarised): from 58 s (bands at 2 k-points) to 2.9 min (bands at 320 k-points) on 16 vCPUs (AMD EPYC), summing to 10 min.", "BoltzTraP2, band interpolation and Boltzmann transport (63 atoms, 4 bands, 143 irreducible k-points): 3 s on 4 vCPUs (AMD EPYC).", "Together these used 2.7 vCPU-hours."]}}